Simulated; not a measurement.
{"property": "formation energy and charge levels of a defect in a 2D semiconductor or insulator", "host": "monolayer ZrSe₂ (1T)", "formula": "ZrSe2", "defect": "Al on a site of Se", "symbol": "Al_Se", "series": ["Atoms on a site of Se, in monolayer ZrSe₂, with what is put in changing", "Monolayers with Al on the site of an anion, with the host changing"], "method": "Plane-wave PAW DFT in our DFT code, on a free-standing monolayer that repeats only in its plane, with no symmetry and no vibrations. r²SCAN+rVV10 made 75 rough relaxations in a cell of 36 sites at one k-point, from different sites, remade bonds, random moves and net spins, and from the lowest neutral shapes among 120 relaxations in a learned potential. The search had no starts from the learned potential PET-MAD. In 3,051 other cases its starts gave a neutral form over 0.1 eV (4% of a typical gap) below the other first starts' in 1.0%, and such a form of another defect in 2.4%. That test covered only neutral states. r²SCAN+rVV10 relaxed the lowest few at each charge in the main cell of 108 sites at Γ, and HSE06, which has no dispersion here, relaxed the lowest few of those, and each charge's shape at the next. r²SCAN+rVV10 also tried HSE06's lowest. rev-vdW-DF2 relaxed only r²SCAN+rVV10's lowest, or failing that HSE06's. Each of these three functionals has its own lattice, which is held. Forces were brought under 0.025 eV/Å. The charges from −2 to +2 were tried. The screened hybrid is a single point on HSE06's structure. It is r²SCAN with a share of exact exchange that follows the sheet's calculated screening, from 7% at short range to 100% at long range. Spin–orbit coupling is only in the values that name it, which are single points with any moment along the normal. Each listed charge's lowest state in the main cell was tested by our DFT code's search for lower electronic states. A charged cell is corrected to a lone defect by our own form of the dielectric-slab correction (after Komsa and others, Phys. Rev. X 4, 031044), with r²SCAN+rVV10's static polarisabilities and the far atoms' potentials.", "lab_check_and_known_error": "This kind missed its lab check for levels, sites and ionisation energies, and passed it for the type of doping. The levels were measured by tunnelling in Mo and W dichalcogenides on substrates, while these sheets are free, and are themselves uncertain by 0.1 to 0.35 eV. With spin–orbit shifts added, HSE06's one-electron levels missed 21 measured depths by 0.30 eV on average (14% of the gap, against a mark of 10%), mostly by being shallower, and ordered 87% of clearly different pairs rightly. Its charge transition levels missed 12 by 0.29 eV (15%), the screened hybrid's by 0.27 (14%), and both ordered only 55% rightly. HSE06 had the measured type of doping in 24 of 26 cases, and the site, shape or spin in 10 of 14, some of them measured on thicker crystals, and two hosts' ionisation energies missed by 3% on average. Before doubtful measurements were set aside those were 25 of 29, 10 of 15 and, for three hosts, 6%. No formation energy was checked against a measurement. In r²SCAN+rVV10, and mostly in Mo and W dichalcogenides, a cell about twice as large moved formation energies and levels by 0.02 eV on average (under 1% of the mean energy or gap), though a shallow carrier's can move by 0.2. In that functional VASP repeated 49 formation energies to 0.02 eV on average (0.7% of their mean size), and 99 levels to under 0.01 eV (0.3% of the gap). In 59 cases from across this kind, a search with three times the starts found an HSE06 state that was over 0.1 eV lower (4% of a typical gap) at 10 of 195 charges, by up to 0.85 eV, though at none in a Mo or W dichalcogenide.", "definitions": "A defect counts as named while its guests stay near their sites and no other atom leaves its own by most of a bond. Other defects of the same atoms, such as swaps, weren't searched in full. Charge transition levels are thermodynamic, between the lowest shapes and spins found at each charge, and include the weakly screened energy of charging a sheet in vacuum. Of the band gaps, only the screened hybrid's and G₀W₀'s have that energy too, so a level just beyond another method's edge (a negative depth) can be inside a free sheet's gap. The screened hybrid's depths can be a few tenths of an eV too large, as its gap is mostly wider than G₀W₀'s and lacks spin–orbit coupling. A substrate or a dielectric would narrow the gap, and make donors and acceptors shallower. A carrier spreads over the cell if its mean weight on the outer half of the atoms is over 60% of that on all. A charge that is only such a carrier isn't counted, and a method that doesn't hold a charge has no value for its levels. A defect that is positive at mid-gap acts as a donor, and one that is negative as an acceptor, while a neutral one may still be a deep trap. There two charges are given where a level lies within 0.1 eV, and a neutral defect's spread carrier counts as given up. The screening length is 2π times the in-plane polarisability. One-electron levels are Kohn–Sham eigenvalues above that method's valence band, aligned by the far atoms with no charge correction. They're among the ten bands on either side of the last filled one, less those that spread over the cell. Without spin or spin–orbit coupling each holds two electrons. HSE06's solid reservoirs have r²SCAN+rVV10's cells, which are scaled to its own minimum unless they hold layers, chains or molecules. In a limit that is rich in one of the host's elements, the monolayer sets the other's, and no further compound is considered. A method in which the monolayer is unstable against its elements has no such limits. Heights count from the bent sheet, and nearest atoms are in Å from the defect's middle, with z along the normal. Moments are Hirshfeld's. A small v is a vacancy.", "notes": ["Al_Se(+2) ended with another shape in rev-vdW-DF2 than it started with.", "Al_Se(+1) has another spin within 0.05 eV in HSE06, so its spin is undecided.", "Al_Se(+1) ended with another shape in rev-vdW-DF2 than it started with.", "Al_Se(0) has another spin within 0.05 eV in HSE06, so its spin is undecided.", "Al_Se(0) ended with another shape in rev-vdW-DF2 than it started with.", "At the charge -1, r²SCAN+rVV10 didn't hold a further electron at the defect.", "At the charge -2, r²SCAN+rVV10 didn't hold a further electron at the defect.", "The charge +3 wasn't tried, and may be stable too."], "host_values": {"lattice_constants_Å": {"HSE06": [3.792], "r²SCAN+rVV10": [3.793], "rev-vdW-DF2": [3.777]}, "bonds_in_HSE06_Å": {"Zr–Se": [2.69]}, "band_gap_eV": {"HSE06": 1.21, "screened hybrid": 1.82, "r²SCAN+rVV10": 0.84, "rev-vdW-DF2": 0.46, "r²SCAN+rVV10 with spin–orbit coupling": 0.69, "G₀W₀ from r²SCAN, on HSE06's structure": 1.74}, "valence_band_from_the_vacuum_eV": {"HSE06": -6.18, "screened hybrid": -6.5, "r²SCAN+rVV10": -5.99, "rev-vdW-DF2": -5.76, "r²SCAN+rVV10 with spin–orbit coupling": -5.83}, "static_screening_length_in_r²SCAN+rVV10_Å": 169.1, "carriers_trapped_by_the_perfect_sheet": {"about": "In the same cells and methods, the sheet with no defect was searched for a pair of holes or of electrons that traps itself, from joined atoms and broken bonds, and in HSE06 for a single carrier, from a few distortions. A positive depth means that they are lower trapped than in the band, and a negative one that the state is metastable. No barrier to trapping was calculated, and none of this was checked against a measurement.", "states": [{"carriers": "two holes", "structure_in_HSE06": "Of the host's atoms, these have drawn together: Se–Se from 3.79 to 2.39 Å. Of the host's atoms, these have drawn apart: Se–Zr from 2.69 to 3.69 Å (×2). The sheet bends by 0.3 Å across the cell.", "transition": "(+2/0)", "above_the_valence_band_eV": {"HSE06": -0.48, "screened hybrid": -0.25, "r²SCAN+rVV10": -0.73}}]}, "formation_energy_eV_per_formula_unit": {"HSE06": -4.71, "r²SCAN+rVV10": -4.49, "rev-vdW-DF2": -3.9}}, "formation_energy_when_neutral_eV": {"caution": "Some of these results are doubtful; see the notes after them.", "from fcc Al and solid Se (P3_121)": {"HSE06": 4.02, "r²SCAN+rVV10": 3.87, "rev-vdW-DF2": 2.94}, "on the two limits": "They are lower bounds, since a guest's own compounds with the host's elements may form first, which can raise them by several eV.", "Zr-rich, with Al from fcc Al": {"HSE06": 1.67, "r²SCAN+rVV10": 1.63, "rev-vdW-DF2": 0.99}, "Se-rich, with Al from fcc Al": {"HSE06": 4.02, "r²SCAN+rVV10": 3.87, "rev-vdW-DF2": 2.94}, "notes_on_the_results": {"caution": ["A carrier spreads over the cell, so this value depends on the cell's size. In r²SCAN+rVV10 it moves by +0.33 eV from Γ to the zone's boundary."]}}, "charge_with_the_Fermi_level_at_mid_gap": {"HSE06": "+2", "screened hybrid": "+2", "r²SCAN+rVV10": "+2 or +1", "rev-vdW-DF2": "+1"}, "charges_stable_within_the_gap": {"HSE06": [2, 1, 0], "screened hybrid": [2, 1, 0]}, "charge_transition_levels": [{"transition": "(+2/+1)", "caution": "Some of these results are doubtful; see the notes after them.", "from_the_vacuum_eV": {"HSE06": -5.42, "screened hybrid": -5.45, "r²SCAN+rVV10": -5.55, "rev-vdW-DF2": -5.71, "r²SCAN+rVV10 with spin–orbit coupling": -5.55}, "above_the_valence_band_eV": {"HSE06": 0.76, "screened hybrid": 1.05, "r²SCAN+rVV10": 0.43, "rev-vdW-DF2": 0.05, "r²SCAN+rVV10 with spin–orbit coupling": 0.28}, "below_the_conduction_band_eV": {"HSE06": 0.45, "screened hybrid": 0.78, "r²SCAN+rVV10": 0.41, "rev-vdW-DF2": 0.4, "r²SCAN+rVV10 with spin–orbit coupling": 0.4}, "notes_on_the_results": {"caution": ["A carrier spreads over the cell, so this is a shallow, band-like level whose depth is mostly set by the cell's size, above all in the screened hybrid. In r²SCAN+rVV10 it moves by +0.09 eV from Γ to the zone's boundary."]}}, {"transition": "(+1/0)", "caution": "Some of these results are doubtful; see the notes after them.", "from_the_vacuum_eV": {"HSE06": -5.17, "screened hybrid": -5.19, "r²SCAN+rVV10": -5.31, "rev-vdW-DF2": -5.47, "r²SCAN+rVV10 with spin–orbit coupling": -5.31}, "above_the_valence_band_eV": {"HSE06": 1.01, "screened hybrid": 1.3, "r²SCAN+rVV10": 0.68, "rev-vdW-DF2": 0.29, "r²SCAN+rVV10 with spin–orbit coupling": 0.53}, "below_the_conduction_band_eV": {"HSE06": 0.2, "screened hybrid": 0.52, "r²SCAN+rVV10": 0.16, "rev-vdW-DF2": 0.17, "r²SCAN+rVV10 with spin–orbit coupling": 0.16}, "notes_on_the_results": {"caution": ["A carrier spreads over the cell, so this is a shallow, band-like level whose depth is mostly set by the cell's size, above all in the screened hybrid. In r²SCAN+rVV10 it moves by +0.03 eV from Γ to the zone's boundary."]}}], "agreement_of_the_methods": "HSE06, r²SCAN+rVV10 and rev-vdW-DF2 agree on the sign of the formation energy from the elements, and span 1.08 eV, or 27% of the largest. HSE06, screened hybrid, r²SCAN+rVV10 and rev-vdW-DF2 disagree on its charge at mid-gap, though a level lies close to there. From the vacuum, the 4 functionals' (+2/+1) levels span 0.29 eV, or 24% of HSE06's gap. From the vacuum, the 4 functionals' (+1/0) levels span 0.30 eV, or 25% of HSE06's gap.", "states": [{"charge": 2, "method": "HSE06", "net_spin_μB": 1, "structure": "One Al lies 0.49 Å outwards and 1.38 Å sideways from a site of Se, with 2 Se at 2.57 Å and 2 Zr at 3.11 Å. From it, that site's other neighbours are 1 Zr at 4.43 Å. The sheet bends by 0.3 Å across the cell.", "largest_moments_μB": ["Al 0.44", "Zr 0.12", "Zr 0.12"], "Bader_charges_e": ["Al +0.66"], "one_electron_levels_in_the_gap_eV": {"HSE06": ["0.68: up, filled, 37% on Al, 36% on Zr, 27% on Se"], "r²SCAN+rVV10 with spin–orbit coupling": ["0.42: filled"]}, "charge_correction_eV": 1.68, "nearest_atoms": ["Al 0.60 -0.34 1.76", "Se 3.04 0.31 1.30", "Se 1.25 -2.79 1.30", "Zr -0.60 -1.99 -0.59", "Zr 1.43 1.51 -0.60", "Zr -2.73 1.58 -0.45", "Se 1.26 3.43 1.25", "Se -2.34 -2.80 1.25", "Se -2.45 3.50 1.33", "Se -4.25 0.37 1.33", "Zr 3.23 -1.87 -0.35", "Se 1.37 -0.79 -1.97", "Se -2.51 -0.70 -1.84", "Se -0.65 2.52 -1.84"], "next_states_found": [{"higher_by_eV": {"HSE06": 0.06}, "net_spin_μB": 1, "structure": "One Al lies 0.46 Å outwards and 1.17 Å sideways from a site of Se, with 2 Se at 2.64 Å and 1 Zr at 2.90 Å. From it, that site's other neighbours are 2 Zr at 3.79 Å. The sheet bends by 0.5 Å across the cell."}, {"higher_by_eV": {"HSE06": 0.08}, "net_spin_μB": 1, "structure": "One Al lies 0.02 Å beyond the sheet's outer plane of atoms, bridging two atoms, with 2 Se at 2.47 and 2.49 Å and 3 Zr at 2.91, 2.93 and 3.39 Å. A site of Se is empty, and around it Zr–Zr is 4.19, 4.23 and 4.39 Å, against 3.79 Å in the perfect sheet. The sheet bends by 0.3 Å across the cell."}]}, {"charge": 1, "method": "HSE06", "net_spin_μB": 2, "structure": "One Al lies 0.44 Å beyond the sheet's outer plane of atoms, bridging two atoms, with 2 Se at 2.56 Å and 2 Zr at 3.07 Å. A site of Se is empty, and around it Zr–Zr is 4.07 and 4.19 (×2) Å, against 3.79 Å in the perfect sheet. The sheet bends by 0.3 Å across the cell.", "largest_moments_μB": ["Al 0.42", "Zr 0.17", "Zr 0.17", "Zr 0.13", "Zr 0.13", "Zr 0.08"], "Bader_charges_e": ["Al +0.68"], "electrons_spread_over_the_cell": 1, "one_electron_levels_in_the_gap_eV": {"HSE06": ["0.65: up, filled, 38% on Zr, 35% on Al, 27% on Se"], "r²SCAN+rVV10 with spin–orbit coupling": ["0.37: filled"]}, "charge_correction_eV": 0.46, "nearest_atoms": ["Al 0.61 -0.35 1.73", "Se 1.25 -2.80 1.34", "Se 3.05 0.31 1.34", "Zr -0.60 -2.00 -0.56", "Zr 1.44 1.52 -0.56", "Zr -2.75 1.59 -0.42", "Se -2.36 -2.80 1.28", "Se 1.24 3.45 1.28", "Zr 3.23 -1.87 -0.33", "Se -2.47 3.51 1.34", "Se -4.28 0.38 1.34", "Se 1.34 -0.77 -1.93", "Se -0.65 2.52 -1.81", "Se -2.50 -0.70 -1.81"], "next_states_found": [{"higher_by_eV": {"HSE06": 0.02}, "net_spin_μB": 0, "structure": "One Al lies 0.49 Å beyond the sheet's outer plane of atoms, bridging two atoms, with 2 Se at 2.57 Å and 2 Zr at 3.10 Å. A site of Se is empty, and around it Zr–Zr is 4.03 and 4.16 (×2) Å, against 3.79 Å in the perfect sheet. The sheet bends by 0.3 Å across the cell. Its moments are opposed (a broken-symmetry state), so this isn't a true gap between multiplets."}, {"higher_by_eV": {"HSE06": 0.09}, "net_spin_μB": 2, "structure": "One Al lies 0.45 Å outwards and 1.17 Å sideways from a site of Se, with 2 Se at 2.65 Å and 1 Zr at 2.89 Å. From it, that site's other neighbours are 2 Zr at 3.79 Å. The sheet bends by 0.4 Å across the cell."}]}, {"charge": 0, "method": "HSE06", "net_spin_μB": 3, "structure": "One Al lies 0.45 Å beyond the sheet's outer plane of atoms, bridging two atoms, with 2 Se at 2.57 Å and 2 Zr at 3.07 Å. A site of Se is empty, and around it Zr–Zr is 4.07 and 4.19 (×2) Å, against 3.79 Å in the perfect sheet. The sheet bends by 0.3 Å across the cell.", "largest_moments_μB": ["Al 0.44", "Zr 0.19", "Zr 0.19", "Zr 0.16", "Zr 0.16", "Zr 0.11", "Zr 0.08"], "Bader_charges_e": ["Al +0.64"], "electrons_spread_over_the_cell": 2, "one_electron_levels_in_the_gap_eV": {"HSE06": ["0.60: up, filled, 37% on Zr, 36% on Al, 27% on Se"], "r²SCAN+rVV10 with spin–orbit coupling": ["0.33: filled"]}, "nearest_atoms": ["Al 0.61 -0.35 1.76", "Se 1.26 -2.80 1.36", "Se 3.06 0.32 1.36", "Zr -0.59 -2.01 -0.53", "Zr 1.44 1.52 -0.53", "Zr -2.75 1.59 -0.40", "Se 1.25 3.45 1.30", "Se -2.36 -2.81 1.30", "Zr 3.24 -1.87 -0.30", "Se -2.47 3.52 1.36", "Se -4.28 0.38 1.36", "Se 1.35 -0.78 -1.90", "Se -0.64 2.51 -1.78", "Se -2.50 -0.70 -1.79"], "next_states_found": [{"higher_by_eV": {"HSE06": 0.01}, "net_spin_μB": 1, "structure": "One Al lies 0.46 Å beyond the sheet's outer plane of atoms, bridging two atoms, with 2 Se at 2.55 Å and 2 Zr at 3.05 Å. A site of Se is empty, and around it Zr–Zr is 4.01 and 4.18 (×2) Å, against 3.79 Å in the perfect sheet. The sheet bends by 0.3 Å across the cell."}, {"higher_by_eV": {"HSE06": 0.07}, "net_spin_μB": 1, "structure": "One Al lies 1.45 Å from the sheet's middle plane, with 2 Se at 2.52 Å and 3 Zr at 2.86 (×2) and 3.35 Å. A site of Se is empty, and around it Zr–Zr is 4.23 (×2) and 4.48 Å, against 3.79 Å in the perfect sheet. The sheet bends by 0.3 Å across the cell."}]}], "lowest_neutral_shapes_of_the_search": [{"method": "r²SCAN+rVV10, roughly, in the small cell", "above_the_lowest_eV": 0.0, "net_spin_μB": 1, "structure": "One Al lies 1.30 Å from the sheet's middle plane, in a hollow, with 3 Se at 2.50 (×2) and 2.68 Å and 3 Zr at 2.83 (×2) and 3.18 Å. A site of Se is empty, and around it Zr–Zr is 4.16 (×2) and 4.55 Å, against 3.79 Å in the perfect sheet."}, {"method": "r²SCAN+rVV10, roughly, in the small cell", "above_the_lowest_eV": 0.13, "net_spin_μB": 1, "structure": "One Al lies 0.37 Å beyond the sheet's outer plane of atoms, bridging two atoms, with 2 Se at 2.53 Å and 3 Zr at 3.01 (×2) and 3.52 Å. A site of Se is empty, and around it Zr–Zr is 4.17 and 4.21 (×2) Å, against 3.79 Å in the perfect sheet."}, {"method": "r²SCAN+rVV10, roughly, in the small cell", "above_the_lowest_eV": 0.33, "net_spin_μB": 1, "structure": "One Al lies 0.49 Å outwards and 1.21 Å sideways from a site of Se, with 2 Se at 2.61 and 2.65 Å and 1 Zr at 2.88 Å. From it, that site's other neighbours are 2 Zr at 3.79 and 3.83 Å. The sheet bends by 0.1 Å across the cell."}, {"method": "r²SCAN+rVV10, roughly, in the small cell", "above_the_lowest_eV": 0.49, "net_spin_μB": 3, "structure": "One Al lies 0.32 Å outwards from a site of Se, with 3 Zr at 3.00 (×2) and 3.03 Å."}], "run_times": ["r²SCAN+rVV10 single point in our DFT code (36 atoms): 15 s on 4 vCPUs (AMD EPYC).", "r²SCAN+rVV10 rough relaxations of the search, up to eight in turn, in our DFT code, 17 runs (36 atoms): 39 to 1,789 s each on 4 vCPUs (AMD EPYC 9755).", "relaxations with a learned potential, and not DFT (36 atoms): 3 s on one shared H100.", "r²SCAN+rVV10 single point in our DFT code, 5 runs (108 atoms): 42 to 376 s each on 16 vCPUs (AMD EPYC, AMD EPYC 9755).", "r²SCAN+rVV10 relaxation in our DFT code, 16 runs (108 atoms): 222 to 2,059 s each on 16 vCPUs (AMD EPYC 9755, Intel Xeon 6975P-C).", "HSE06 single point in our DFT code (108 atoms): 16 s on one H200.", "HSE06 relaxation in our DFT code, 11 runs (108 atoms): 16 to 47 s each on one H100.", "HSE06 search for a lower electronic state in our DFT code, 7 runs (108 atoms): 40 to 144 s each on one H100.", "r²SCAN+rVV10 search for a lower electronic state in our DFT code, 6 runs (108 atoms): 541 to 1,843 s each on 16 vCPUs (AMD EPYC 9755).", "screened hybrid single point in our DFT code (108 atoms): 32 s on one H200.", "screened hybrid single point with a search for a lower electronic state in our DFT code, 3 runs (108 atoms): 130 to 158 s each on one H100.", "rev-vdW-DF2 single point in our DFT code (108 atoms): 57 s on 16 vCPUs (AMD EPYC).", "rev-vdW-DF2 relaxation with a search for a lower electronic state in our DFT code, 3 runs (108 atoms): 725 to 1,080 s each on 16 vCPUs (AMD EPYC 9755).", "r²SCAN+rVV10 spin–orbit single point in our DFT code (108 atoms): 15 s on one H200.", "r²SCAN+rVV10 spin–orbit single point with a search for a lower electronic state in our DFT code, 3 runs (108 atoms): 45 to 48 s each on one H100."]}